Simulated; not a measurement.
{"material": "amorphous Sb₇S₅₀Te₄₃", "nominal_atomic_percent": {"S": 50.0, "Sb": 7.0, "Te": 43.0}, "how_its_cells_were_made": "A learned potential (a NEP) cooled 6 melts of about 99 atoms (starting temperature 1200 K) at 0.7 K/ps, under 0.3 GPa, and another, PET-MAD, annealed them. VASP, in r²SCAN+rVV10 without spin, then relaxed each glass's atoms and volume at 0 K. The melts were cooled under a load, which was chosen to bring six trial glasses near their measured densities. So fast a quench leaves more disorder than a real glass has, and the composition may really crystallise or unmix.", "cell": "Number 4 of 6. One cell's values scatter about the glass's.", "atoms_in_the_cell": {"S": 50, "Sb": 8, "Te": 43}, "structure": {"method": "A learned potential's quench, last relaxed in r²SCAN+rVV10 by our DFT code.", "cubic_cell_side_angstrom": 14.54, "positions_angstrom": {"S": [[3.95, 4.32, 0.49], [13.48, 7.46, 5.14], [11.48, 3.89, 3.13], [11.85, 9.82, 10.26], [2.11, 1.95, 2.63], [11.67, 8.37, 5.01], [12.53, 11.41, 6.64], [2.98, 2.88, 13.77], [10.59, 0.58, 13.2], [6.04, 8.89, 11.71], [0.79, 9.2, 9.71], [3.72, 11.3, 9.93], [9.47, 0.16, 9.56], [11.69, 9.49, 1.5], [6.69, 4.57, 13.27], [3.09, 3.71, 11.93], [13.26, 2.21, 11.63], [3.87, 0.62, 5.77], [8.84, 6.21, 6.86], [5.83, 6.48, 9.49], [11.74, 11.98, 13.37], [13.06, 3.17, 8.79], [3.62, 6.12, 14.17], [2.37, 6.49, 9.04], [9.02, 12.98, 10.6], [0.57, 1.52, 6.96], [0.45, 4.72, 1.19], [11.84, 0.63, 2.29], [7.9, 4.87, 2.1], [5.53, 13.27, 0.41], [12.45, 5.73, 10.95], [9.26, 12.89, 1.06], [3.57, 13.22, 2.95], [0.97, 12.61, 5.6], [4.94, 5.72, 6.24], [11.33, 2.5, 1.6], [4.39, 3.0, 8.5], [9.66, 5.76, 5.03], [1.07, 8.96, 1.4], [0.73, 4.52, 4.87], [7.19, 1.58, 1.12], [11.9, 7.14, 12.31], [14.53, 13.79, 4.26], [0.89, 6.37, 7.68], [2.48, 8.61, 12.6], [0.52, 3.02, 8.35], [6.54, 3.12, 5.4], [7.19, 12.04, 4.01], [11.37, 0.45, 6.18], [9.14, 12.65, 6.52]], "Sb": [[2.22, 4.43, 2.8], [8.41, 3.53, 0.15], [3.47, 12.79, 5.33], [11.0, 13.24, 8.0], [1.15, 6.57, 13.99], [4.29, 1.02, 3.35], [6.31, 4.38, 7.85], [9.06, 3.51, 3.97]], "Te": [[14.43, 1.25, 13.84], [1.96, 0.46, 10.44], [6.05, 9.33, 1.05], [1.29, 10.18, 3.49], [3.64, 14.1, 12.4], [7.23, 0.89, 6.01], [8.22, 10.37, 2.82], [9.86, 13.96, 3.1], [4.46, 7.45, 7.85], [2.25, 12.67, 8.79], [13.98, 12.36, 2.22], [11.76, 10.76, 4.45], [6.03, 10.84, 8.1], [0.92, 4.9, 11.65], [9.72, 2.1, 6.78], [12.98, 13.87, 12.37], [14.23, 11.29, 9.74], [1.38, 13.59, 0.48], [0.81, 12.05, 12.62], [12.65, 7.3, 1.64], [2.84, 8.13, 4.8], [5.09, 9.73, 4.91], [6.63, 12.56, 10.29], [8.82, 3.02, 10.41], [8.27, 5.43, 11.64], [5.85, 10.86, 13.16], [11.06, 6.0, 14.33], [3.05, 9.91, 14.48], [11.5, 8.93, 8.15], [10.65, 6.1, 8.85], [8.55, 10.38, 7.07], [8.47, 7.67, 0.31], [8.31, 9.17, 10.9], [13.42, 10.43, 14.31], [9.52, 9.67, 13.33], [5.63, 1.44, 11.91], [5.77, 1.09, 9.14], [13.91, 2.61, 5.07], [7.13, 8.04, 4.07], [7.52, 14.21, 14.22], [14.49, 8.65, 7.33], [12.21, 4.39, 6.86], [11.03, 2.73, 12.3]]}}, "density": {"method": "The volume that VASP's r²SCAN+rVV10 gave after the learned potential's quench.", "known_error": "It was about 4% under the measured density in 32 chalcogenide glasses and films.", "g_per_cm3": 4.36}, "thermal_conductivity": {"method": "Calculated by the harmonic theory of Allen and Feldman, in r²SCAN+rVV10 without spin, by our plane-wave PAW DFT code. That relaxed the cell's atoms again at its volume, to 0.003 eV/Å, and found its force constants by perturbation theory, at 300 eV and Γ. They were interpolated to 4×4×4 wavevectors, with the long-ranged forces of the Born charges. A mode's diffusivity sums its couplings to the others by the heat flux, and we gave that sum's delta function a Gaussian's standard deviation of 0.38 meV, which is four spacings of the lower half of the modes. The modes have Bose–Einstein statistics, and the structure is frozen at every temperature. Anharmonicity, the long free paths of sound waves, any electrons' heat and a film's interfaces are left out.", "known_error": "It usually reads low, and it failed its check on changes. For about 35 chalcogenide glasses and films at room temperature, it gave a median of about 0.75 of the measured value, and 0.6 to 1.15 for eight in ten. Most bulk selenides read about 0.7, as did Ge₂Sb₂Te₅, the best-measured film, while one laboratory's films and two Te-rich glasses mostly read high. It followed the changes among bulk Ge–Ga–Se glasses, but among like tellurides it did worse than assuming none. Other temperatures are unchecked, and many such glasses soften or crystallise below 600 K.", "at_300_k_w_per_m_k": 0.157, "along_x_y_and_z_at_300_k_w_per_m_k": [0.157, 0.154, 0.159], "by_temperature_w_per_m_k": {"100 K": 0.143, "150 K": 0.151, "200 K": 0.154, "250 K": 0.156, "300 K": 0.157, "400 K": 0.158, "500 K": 0.158, "600 K": 0.158}}, "run_times": ["r²SCAN+rVV10 relaxation, perturbation theory with a field and Allen–Feldman sums in our DFT code (101 atoms): 723 s on 16 vCPUs (AMD EPYC)."]}